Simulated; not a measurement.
{"formula": "Ta3Mo3N4", "space_group": "P4mm", "property": "surface energy and work function", "of": {"face": "(1 0 0)", "terminations": ["TaMo2N2, with Ta2MoN2 at 1.51 Å beneath it as cut", "Ta2MoN2, with TaMo2N2 at 1.52 Å beneath it as cut"]}, "method": {"name": "r²SCAN on a slab", "program": "dft", "known_error": "In our r²SCAN tests, work functions were 0.2 eV too low on average and up to 0.7 (37 faces of 16 crystals), and five elements' mean surface energies within 21% of measurement; compounds' are untested."}, "notes": ["The surface stress is rough: in our test on one face of a metal, it went from 0.8 to 1.9 N/m with the mesh and the thickness.", "The slab's two sides differ, so its energy and stress are their means, and any pair of numbers is in the order of the terminations.", "The slab is bare and stoichiometric. A learned potential (PET-OMat) chose its cut and starting positions, from which r²SCAN relaxed it, with its middle held. A reconstruction may have been missed, and no other thickness was tried.", "The values leave out spin–orbit coupling."], "values": {"mean_surface_energy_J_per_m2": 3.25, "work_function_eV": [3.93, 3.94], "mean_tensile_surface_stress_averaged_over_directions_N_per_m": 2.5, "outer_atoms_move_out_from_slab_middle_A": [{"Ta": -0.12, "Mo": {"least": -0.22, "greatest": -0.08}, "N": 0.01}, {"Ta": -0.11, "Mo": -0.16, "N": -0.01}]}, "structure": {"cell": {"a": 3.029, "c": 12.614}, "sites": [["Ta", "1a", 0, 0, 0], ["Ta", "1a", 0, 0, 0.2928], ["Ta", "1b", 0.5, 0.5, 0.5012], ["Mo", "1a", 0, 0, 0.6521], ["Mo", "1b", 0.5, 0.5, 0.1471], ["Mo", "1b", 0.5, 0.5, 0.794], ["N", "1a", 0, 0, 0.4731], ["N", "1a", 0, 0, 0.8213], ["N", "1b", 0.5, 0.5, 0.3242], ["N", "1b", 0.5, 0.5, 0.9701]], "relaxed_in": "r²SCAN", "starting_structure": "a calculated one from the Materials Project", "slab": {"atoms": 40, "thickness_A": 12.1, "surface_cell": {"a": 3.03, "b": 12.61, "gamma": 90.0}}}, "ground_state": {"method": "r²SCAN", "program": "dft", "energy_above_hull_meV_per_atom": 62, "magnetic_order": "none"}, "notes_on_the_results": {"notes": ["The cut breaks 20.9 Ta–Mo (2.82 to 3.37 Å), 15.7 Ta–N (2.17 to 2.18 Å), 13.1 Mo–Mo (2.79 to 3.03 Å), 13.1 Ta–Ta (3.03 to 3.39 Å) and 5.2 Mo–N (2.17 Å) bonds per nm², for the two new faces together."]}, "run_times": {"this_property": ["The learned potential PET-OMat, first guess at the structure, which DFT may not use (10 atoms): 8 s on 4 vCPUs (Intel Xeon).", "The learned potential PET-OMat, screening and relaxations of candidate slabs, 3 runs (at most 112 atoms): from 40 s (1 face) to 2.7 min (14 faces) on 16 vCPUs (AMD EPYC), summing to 5.2 min.", "r²SCAN relaxation in a fixed cell (10 atoms, 144 k-points, cell with vacuum, 5 steps): 25 s on 4 vCPUs (Intel Xeon 6975P-C).", "r²SCAN relaxation in a fixed cell, 2 runs (40 atoms, 36 k-points, cell with vacuum): 37 s (8 steps) and 65 s (7 steps) on 16 vCPUs (AMD EPYC).", "r²SCAN single point, 2 runs (10 atoms): 28 s (324 k-points, cell with vacuum) and 44 s (1,944 k-points) on 4 vCPUs (Intel Xeon).", "r²SCAN single point, 4 runs: from 19 s (10 atoms, 1,980 k-points) to 63 s (40 atoms, 90 k-points, cell with vacuum) on 16 vCPUs (AMD EPYC), summing to 2.8 min.", "Together these used 2.7 vCPU-hours.", "These runs were for 3 cuts of its faces together."]}}